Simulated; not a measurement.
{"material": "amorphous Ta₃₉La₂₆Zr₂₂Hf₁₃ oxide", "family": "amorphous high-κ oxides", "design": {"base": "Ta", "second": "Hf", "second_percent": 13, "third": "La", "third_percent": 26, "fourth": "Zr", "fourth_percent": 22, "nitrogen": 0}, "nominal_atomic_percent": {"Hf": 4.24, "La": 8.48, "O": 67.37, "Ta": 12.72, "Zr": 7.18}, "method": "One cell of this glass, which learned potentials quenched from the melt and DFT then relaxed. One cell's values scatter about the glass's. Springs kept the hot anions from pairing. So fast a quench leaves more disorder than a real glass has, and the composition may really crystallise or unmix. VASP then calculated the cells in r²SCAN+rVV10 at one k-point, without spin. A cell counts as relaxed if no force is over 0.15 eV/Å. A learned potential proposes how the ions follow a strain or a field, and directions in which it slides are pinned. That can leave one cell's modulus a fifth too high. The moduli are Voigt's averages, an upper bound. Neighbours are counted within 1.32 times the cation's usual distance to its three nearest anions, and their means are over the cations. The mean bond length averages each kind of bond's median. The formation energy is from the elements' crystals and molecules, whose runs had their own cutoff and k-meshes, with no correction. The electrons' responses are plain r²SCAN's. The spectrum is of independent electrons on a finer mesh, with the empty bands raised by HSE06's shift. Tauc's line is fitted where α is 30,000 to 200,000 per cm, and no gap is given where it ends well below the cells' lowest transitions. The index is at 633 nm, from ε∞ in a finite field, with that spectrum's dispersion.", "check_against_measurements": {"summary": "Against measurements on dense films and bulk glasses of oxides and oxynitrides, this method's mean error, and its root-mean-square error in a change, were: density 1% low and 5% (45 cases); Young's modulus 18% low and 21% (29 cases); index 1% high and 3% (34 cases); dielectric constant κ 3% low and 37% (76 cases); Tauc gap 13% low and 23% (31 cases, and 1 with no value). Over amorphous materials of all sorts, they were 1% high and 2% for 50 bond lengths, and 1% high and 13% for 53 coordination numbers. No formation energy or thermal conductivity was compared.", "properties": {"density": {"bar": "met", "least_change_taken_as_resolved": "12%"}, "Young's modulus": {"bar": "missed, with an error in a change of 21% (23% among films), against a bar of 11% and 64% for predicting no change", "least_change_taken_as_resolved": "26%"}, "refractive index": {"bar": "missed, with an error in a change of 4.1% among films, against a bar of 3.5% and 19% for predicting no change", "least_change_taken_as_resolved": "7%"}, "dielectric constant κ": {"bar": "missed, with an error in a change of 37% (45% among films), against a bar of 15% and 90% for predicting no change", "least_change_taken_as_resolved": "57%"}, "Tauc gap": {"bar": "missed, with an error in a change of 23%, against a bar of 9% and 39% for predicting no change", "least_change_taken_as_resolved": "26%"}, "mean bond length": {"bar": "missed, with an error in a change of 2.7% among films, against a bar of 2% and 22% for predicting no change", "least_change_taken_as_resolved": "4%"}, "mean coordination number": {"bar": "missed, with an error in a change of 13% (15% among films), against a bar of 10% and 69% for predicting no change", "least_change_taken_as_resolved": "17%"}}}, "atoms_in_the_cell": {"Hf": 4, "La": 9, "O": 68, "Ta": 13, "Zr": 7}, "density_g_per_cm3": 7.016, "mean_coordination": 6.152, "mean_bond_length_angstrom": 2.164, "formation_energy_ev_per_atom": -3.445, "static_dielectric_constant": 22.131, "refractive_index": 2.073, "tauc_gap_ev": 5.103, "electronic_dielectric_constant": 4.152, "hse06_gap_between_levels_at_gamma_ev": 4.994, "failures": ["It gave no elastic constants. They came out unstable, which this method's noise can cause."], "structure_from_the_learned_potential": {"cubic_cell_side_angstrom": 11.295, "positions_angstrom": {"Hf": [[2.96, 8.881, 6.849], [2.5, 10.278, 3.337], [5.313, 5.917, 0.675], [8.054, 0.635, 3.51]], "La": [[6.215, 8.979, 10.303], [2.673, 9.238, 11.278], [9.08, 3.664, 9.414], [9.356, 6.602, 0.315], [0.126, 10.889, 6.476], [1.59, 3.68, 8.159], [10.862, 3.043, 2.297], [0.806, 6.292, 5.115], [5.97, 1.848, 6.649]], "O": [[6.497, 1.801, 2.673], [7.068, 9.036, 8.087], [8.25, 4.311, 5.959], [3.633, 8.929, 4.77], [6.118, 6.596, 8.878], [0.757, 5.849, 7.478], [8.347, 9.802, 3.528], [0.884, 1.288, 8.239], [4.347, 7.307, 10.67], [0.608, 9.616, 2.761], [8.206, 6.648, 4.309], [5.828, 6.301, 3.194], [9.464, 10.285, 7.51], [4.512, 7.607, 7.407], [4.012, 10.129, 9.553], [10.406, 5.842, 9.665], [4.915, 9.872, 0.696], [1.914, 2.45, 2.986], [4.572, 1.708, 8.631], [6.456, 8.521, 5.549], [5.703, 4.028, 1.197], [7.181, 2.131, 11.121], [5.606, 8.831, 3.195], [0.581, 1.604, 0.764], [2.394, 2.093, 10.157], [4.463, 11.146, 3.609], [8.002, 4.186, 3.1], [2.123, 10.512, 7.516], [3.418, 6.324, 4.721], [9.695, 1.253, 10.104], [2.466, 7.793, 8.674], [1.455, 10.993, 10.273], [8.362, 4.423, 0.349], [8.54, 7.141, 7.287], [4.839, 4.811, 10.222], [1.906, 0.109, 4.871], [9.417, 8.061, 2.133], [0.143, 1.953, 5.564], [0.062, 3.239, 9.916], [2.342, 4.097, 0.972], [10.338, 3.501, 7.451], [4.564, 1.681, 0.405], [4.604, 10.492, 6.58], [11.013, 8.321, 8.579], [6.92, 7.174, 0.962], [1.249, 8.469, 5.949], [8.692, 1.864, 5.03], [5.99, 5.904, 6.008], [10.09, 0.26, 3.364], [9.827, 10.571, 0.693], [3.902, 4.874, 7.676], [5.726, 3.711, 4.865], [1.047, 7.231, 11.216], [3.782, 2.438, 5.974], [2.846, 0.071, 1.668], [3.683, 6.279, 1.75], [6.706, 0.145, 5.029], [2.27, 5.516, 9.639], [8.883, 1.875, 1.728], [10.651, 4.319, 4.42], [3.028, 8.576, 2.333], [8.676, 8.408, 10.141], [2.039, 4.205, 5.561], [7.381, 10.994, 10.044], [11.103, 5.058, 1.151], [1.297, 6.353, 2.882], [7.263, 11.024, 1.511], [6.846, 3.045, 8.579]], "Ta": [[8.333, 0.47, 0.047], [0.336, 1.364, 10.126], [0.685, 6.755, 9.111], [5.431, 10.025, 5.003], [9.093, 8.675, 8.334], [4.179, 7.419, 3.349], [10.1, 9.897, 2.412], [3.992, 6.377, 8.971], [9.898, 3.184, 5.684], [7.172, 5.058, 4.655], [1.543, 5.797, 1.168], [7.357, 3.234, 1.59], [6.595, 7.379, 7.188]], "Zr": [[2.997, 0.348, 8.93], [5.17, 0.198, 1.697], [2.586, 2.091, 0.928], [4.094, 4.633, 5.72], [7.454, 7.918, 3.011], [2.062, 2.151, 4.896], [5.473, 2.852, 10.031]]}}, "structure_relaxed_by_dft": {"cubic_cell_side_angstrom": 11.267, "positions_angstrom": {"Hf": [[2.946, 8.853, 6.852], [2.503, 10.247, 3.348], [5.313, 5.902, 0.696], [8.028, 0.633, 3.513]], "La": [[6.208, 8.944, 10.274], [2.68, 9.204, 11.233], [9.052, 3.658, 9.396], [9.338, 6.604, 0.33], [0.119, 10.856, 6.448], [1.602, 3.682, 8.15], [10.843, 3.009, 2.324], [0.803, 6.266, 5.091], [5.998, 1.859, 6.622]], "O": [[6.471, 1.785, 2.662], [7.046, 9.016, 8.047], [8.214, 4.297, 5.952], [3.616, 8.893, 4.761], [6.115, 6.567, 8.869], [0.765, 5.839, 7.459], [8.346, 9.791, 3.546], [0.9, 1.302, 8.196], [4.341, 7.291, 10.662], [0.607, 9.603, 2.8], [8.191, 6.63, 4.291], [5.813, 6.274, 3.178], [9.422, 10.286, 7.466], [4.508, 7.575, 7.406], [4.019, 10.09, 9.508], [10.344, 5.84, 9.619], [4.92, 9.839, 0.692], [1.922, 2.428, 2.984], [4.579, 1.697, 8.592], [6.452, 8.474, 5.518], [5.652, 4.01, 1.228], [7.164, 2.129, 11.082], [5.578, 8.818, 3.193], [0.587, 1.606, 0.754], [2.403, 2.094, 10.119], [4.456, 11.11, 3.615], [7.995, 4.149, 3.093], [2.092, 10.466, 7.517], [3.402, 6.308, 4.725], [9.675, 1.241, 10.06], [2.461, 7.768, 8.663], [1.472, 10.978, 10.25], [8.294, 4.453, 0.334], [8.526, 7.123, 7.261], [4.832, 4.804, 10.209], [1.917, 0.1, 4.884], [9.394, 8.056, 2.143], [0.123, 1.944, 5.496], [0.069, 3.24, 9.905], [2.351, 4.082, 0.978], [10.325, 3.49, 7.44], [4.565, 1.656, 0.373], [4.568, 10.438, 6.582], [10.986, 8.334, 8.539], [6.912, 7.174, 0.969], [1.24, 8.457, 5.919], [8.639, 1.86, 5.042], [5.967, 5.872, 5.993], [10.062, 0.302, 3.34], [9.817, 10.545, 0.683], [3.891, 4.852, 7.672], [5.703, 3.699, 4.814], [0.998, 7.236, 11.176], [3.788, 2.436, 5.976], [2.858, 0.075, 1.675], [3.669, 6.263, 1.745], [6.69, 0.133, 5.027], [2.243, 5.513, 9.661], [8.86, 1.876, 1.691], [10.611, 4.334, 4.417], [3.016, 8.565, 2.318], [8.659, 8.394, 10.116], [2.028, 4.182, 5.555], [7.354, 10.973, 10.016], [11.067, 5.02, 1.142], [1.296, 6.348, 2.848], [7.264, 10.99, 1.527], [6.841, 3.041, 8.547]], "Ta": [[8.323, 0.472, 0.051], [0.338, 1.362, 10.09], [0.663, 6.758, 9.089], [5.411, 9.987, 5.001], [9.056, 8.672, 8.303], [4.153, 7.396, 3.342], [10.08, 9.885, 2.414], [3.987, 6.354, 8.966], [9.862, 3.183, 5.678], [7.153, 5.04, 4.621], [1.535, 5.776, 1.135], [7.323, 3.228, 1.566], [6.58, 7.341, 7.165]], "Zr": [[3.005, 0.348, 8.893], [5.155, 0.195, 1.697], [2.592, 2.083, 0.927], [4.084, 4.609, 5.707], [7.432, 7.915, 3.012], [2.072, 2.136, 4.892], [5.453, 2.839, 9.994]]}}, "run_times": ["melt and quench on the learned potential PET-MAD-S 1.6 (with VASP's single points, to correct its pressure), 6 runs (98 to 102 atoms): 7,442 to 8,157 s each on 4 vCPUs (AMD EPYC).", "r²SCAN+rVV10 relaxation in VASP, 6 runs (98 to 102 atoms): 381 to 1,993 s each on 16 vCPUs (AMD EPYC, Intel Xeon).", "r²SCAN response to a field in VASP, 4 runs (98 to 101 atoms): 2,473 to 5,495 s each on 16 vCPUs (AMD EPYC, Intel Xeon).", "r²SCAN+rVV10 force constants in VASP, 4 runs (98 to 101 atoms): 1,104 to 3,731 s each on 16 vCPUs (AMD EPYC).", "r²SCAN+rVV10 elastic constants in VASP, with no result: 1,996 s on 16 vCPUs (AMD EPYC).", "HSE06 levels in VASP, 4 runs (98 to 101 atoms): 458 to 564 s each on 16 vCPUs (AMD EPYC).", "r²SCAN optical spectrum in VASP, 4 runs (98 to 101 atoms): 993 to 1,176 s each on 16 vCPUs (AMD EPYC).", "r²SCAN response to a field in VASP (again, by damped steps, as the Born charges had missed their sum rule) (98 atoms): 3,459 s on 16 vCPUs (AMD EPYC).", "r²SCAN+rVV10 elastic constants in VASP, 5 runs (98 to 102 atoms): 1,514 to 2,356 s each on 16 vCPUs (AMD EPYC, Intel Xeon)."]}